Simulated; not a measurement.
{"formula": "Zn2Fe7O12", "space_group": "I4_1/amd", "property": "orbital make-up of the electronic states", "method": {"name": "r²SCAN+U (U = 2.5 eV on Fe), with Löwdin's projections of the states", "program": "our DFT code", "known_error": "In our tests on eleven compounds of Cr to Ni, VASP's U, which acts on other orbitals than our DFT code's, gave the d states 1 to 9 points more of the valence edge, in one made the lowest empty state another band's, and moved the d states' centre up by up to 0.4 eV and the anion's p down by up to 0.6 in the five where those were compared, while another choice of orbitals often changes a share by 10 to 60% of itself."}, "notes": ["Our DFT code projects the states on free atoms' orbitals, made orthogonal by Löwdin's method, and our own script averages over energy, so counts and shares are approximate.", "A shell's centre is the mean energy of the middle 80% of its filled states, over all its element's atoms, and its marks are the means around their 10% and 90% points. Its count includes its share of the bonds, so a formally empty shell has one too.", "What a shell has below the lowest energy that is counted, as in the 2s bands of N, O and F, is left out, so its count can be short.", "In our tests against measurement (in arXiv:1505.05245 and arXiv:2007.11150), r²SCAN put the d states of Zn and Cd 1.6 to 3.2 eV too high.", "Energies are from the valence-band top, and states are counted down to −12 eV, or −17 for Zn 3d. A shell may have gaps between its marks, so its centre is a mean and needn't be a level. Weight in a distant band can pull a mark far out, and the centre too.", "The U lowers the filled states of the shell that it acts on and raises the empty ones, so these figures depend on its size.", "The shares of the highest filled and the lowest empty state are means over any states that are degenerate with them. Those within 0.3 eV can differ, since a flatter band nearby can outweigh that state.", "The rest of the states lies in shells that aren't named, such as most elements' outer s, or in no orbital, as between the atoms. Most metals' empty p shells aren't projected on, so their neighbours' counts and shares take in part of that weight.", "The remaining notes are on the crystal's structure and ground state.", "In our tests on oxides, the gap in r²SCAN with a U missed measured ones by 0.5 eV on average, and was about as often too wide as too narrow.", "r²SCAN+U can choose the wrong magnetic order, or give one to a crystal that really has none."], "caution": "The crystal's structure or ground state is in some doubt; see the notes after the results.", "values": {"filled_shells": {"Zn 3d": {"electrons_per_atom": 9.9, "centre_eV": -6.04, "lower_mark_eV": -7.0, "upper_mark_eV": -3.8}, "Fe 3d": {"electrons_per_atom": 5.7, "centre_eV": -6.66, "lower_mark_eV": -8.7, "upper_mark_eV": -2.5}, "O 2p": {"electrons_per_atom": 5.2, "centre_eV": -4.44, "lower_mark_eV": -7.4, "upper_mark_eV": -2.1}}, "shares_within_0.3_eV_of_the_valence_band_top_percent": {"Fe 3d": 81, "O 2p": 18, "the rest": 1}, "shares_within_0.3_eV_of_the_conduction_band_bottom_percent": {"Fe 3d": 96, "O 2p": 3, "the rest": 1}, "shares_of_the_highest_filled_state_percent": {"Fe 3d": 74, "O 2p": 25, "the rest": 1}, "shares_of_the_lowest_empty_state_percent": {"Fe 3d": 98, "the rest": 1}, "other_spins_edge_below_the_valence_band_top_eV": 1.57, "other_spins_edge_above_the_conduction_band_bottom_eV": 1.93, "top_and_bottom_have_opposite_spins": true}, "structure": {"origin_choice": 2, "cell": {"a": 5.968, "c": 25.561}, "sites": [["Zn", "8e", 0, 0.25, 0.2082], ["Fe", "4a", 0, 0.75, 0.125], ["Fe", "8c", 0, 0, 0], ["Fe", "16h", 0, 0.0003, 0.333], ["O", "16h", 0, 0.0184, 0.4129], ["O", "16h", 0, 0.0183, 0.7467], ["O", "16h", 0, 0.0199, 0.079]], "relaxed_in": "r²SCAN+U (U = 2.5 eV on Fe)", "starting_structure": "a calculated one from the Materials Project"}, "ground_state": {"method": "r²SCAN+U", "program": "our DFT code", "energy_above_hull_meV_per_atom": 6, "magnetic_order": "ferrimagnetic"}, "notes_on_the_results": {"notes": ["The remaining notes are on the crystal's structure and ground state.", "The electrons with a U may settle in several states, and this is the lowest that a search found in this cell."]}, "run_times": {"this_property": ["Our DFT code, r²SCAN+U single point with density of states (42 atoms, 5×5×5 k-mesh, 10×10×10 k-mesh for the density of states, spin-polarised): 7.6 min on 16 vCPUs (AMD EPYC)."]}}